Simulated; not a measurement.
{"formula": "Co6AlSi", "space_group": "P4/mmm", "property": "orbital make-up of the electronic states", "method": {"name": "r²SCAN, with Löwdin's projections of the states", "program": "our DFT code", "known_error": "In our tests on 61 crystals, our DFT code and VASP agreed within 0.05 eV on a centre and 1 point on a share nine times in ten, but another choice of orbitals often changes a share by 10 to 60% of itself, and typically moves a centre by 0.1 eV, or by 0.3 for an early metal's d and 0.7 for a metal's p."}, "notes": ["Our DFT code projects the states on free atoms' orbitals, made orthogonal by Löwdin's method, and our own script averages over energy, so counts and shares are approximate.", "A shell's centre is the mean energy of the middle 80% of its filled states, over all its element's atoms, and its marks are the means around their 10% and 90% points. Its count includes its share of the bonds, so a formally empty shell has one too.", "Energies are from the Fermi level, and states are counted down to −12 eV, or −17 for Al 3p and Si 3p. A shell may have gaps between its marks, so its centre is a mean and needn't be a level. Weight in a distant band can pull a mark far out, and the centre too.", "Densities of states are of both spins, and are converged to about 5%, except beside narrow peaks and in dips. Those at the Fermi level are averaged over about 0.1 eV, so beside a steep edge they take in its tail.", "The rest of the states lies in shells that aren't named, such as most elements' outer s, or in no orbital, as between the atoms. Most metals' empty p shells aren't projected on, so their neighbours' counts and shares take in part of that weight.", "The remaining notes are on the crystal's structure and ground state.", "r²SCAN puts the magnetic metals Cr, Fe and Co too low in energy beside many of their compounds, so one that has been made can seem unstable, most of all where that element is among its competing phases.", "r²SCAN can give a metal moments that are too large, or that the real one lacks, and can choose the wrong order."], "caution": "The crystal's structure or ground state is in some doubt; see the notes after the results.", "values": {"filled_shells": {"Co 3d": {"electrons_per_atom": 7.8, "centre_eV": -2.76, "lower_mark_eV": -4.9, "upper_mark_eV": -1.0}, "Al 3p": {"electrons_per_atom": 2.7, "centre_eV": -4.2, "lower_mark_eV": -7.2, "upper_mark_eV": -1.3}, "Si 3p": {"electrons_per_atom": 3.2, "centre_eV": -4.91, "lower_mark_eV": -7.3, "upper_mark_eV": -1.5}}, "states_at_the_fermi_level_per_eV_per_atom": 0.41, "mean_states_per_eV_per_atom_in_ranges_from_the_fermi_level": {"−1.5 to 0 eV": 0.88, "−0.3 to 0 eV": 0.56, "0 to 0.3 eV": 0.44, "0 to 1.5 eV": 0.78}, "shares_at_the_fermi_level_percent": {"Co 3d": 76, "Si 3p": 7, "Al 3p": 6, "the rest": 11}, "states_at_the_fermi_level_per_eV_per_atom_of_its_element": {"Co 3d": 0.42, "Al 3p": 0.21, "Si 3p": 0.22}}, "structure": {"cell": {"a": 3.954, "c": 5.614}, "sites": [["Co", "1a", 0, 0, 0], ["Co", "1d", 0.5, 0.5, 0.5], ["Co", "4i", 0, 0.5, 0.2419], ["Al", "1b", 0, 0, 0.5], ["Si", "1c", 0.5, 0.5, 0]], "relaxed_in": "r²SCAN", "starting_structure": "a calculated one from the Open Quantum Materials Database"}, "ground_state": {"method": "r²SCAN", "program": "our DFT code", "energy_above_hull_meV_per_atom": 18, "magnetic_order": "ferromagnetic"}, "notes_on_the_results": {"notes": ["Within 1.5 eV of the Fermi level the density of states, per eV and atom and averaged over about 0.1 eV, is highest (1.58) at −1.40 eV. It stays above half of that from −1.58 to −0.78 eV, which reaches beyond those 1.5 eV. Within 1.5 eV of the Fermi level it is lowest (0.33) at +1.45 eV.", "The remaining notes are on the crystal's structure and ground state.", "Another structure of this formula, one built by analogy with a form of Ni₆AlSi, in space group P4/mmm too but with its atoms arranged differently, lies 8 meV per atom below the crystal."]}, "run_times": {"this_property": ["Our DFT code, r²SCAN single point with density of states (8 atoms, 567 k-points, 3,468-point k-mesh for the density of states, spin-polarised): 33 s on 16 vCPUs (AMD EPYC)."]}}